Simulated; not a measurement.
{"formula": "MgMnIn2Br6", "space_group": "P-1", "property": "electric field gradients and quadrupole couplings", "method": {"name": "r²SCAN+U+rVV10 (U = 1.7 eV on Mn)", "program": "dft", "known_error": "In our tests on 74 crystals, none a known magnet or with a U, 83 quadrupole couplings lay typically 10% from the measured ones, but small ones can be far off, and in four salts with nearly degenerate d orbitals Fe's Mössbauer splittings were mostly 1.6 to 3 times too large."}, "notes": ["The gradients are for atoms at rest. Vzz is the tensor's principal value of largest size. A coupling is the size of eQVzz/h, for the isotope's tabulated quadrupole moment Q (Stone, IAEA, INDC(NDS)-0833, 2021). A site's number counts its element's sites in the structure's order.", "Spin–orbit coupling is left out, which can move the gradients at and beside In. In our tests it moved some heavy elements' by next to nothing, and Bi's in Bi₂Se₃ by over half.", "The gradients are those of the magnetic state, whose order, uneven filling of the orbitals or slight distortion can give a site a gradient or an asymmetry that the structure's symmetry forbids. Where it makes a site's atoms differ, the largest is given. An NQR line leaves out the hyperfine field of that order, which would split it.", "The remaining notes are on the crystal's structure and ground state.", "In our tests on five chlorides and bromides, the gap in r²SCAN with a U was up to 1.5 eV too narrow.", "r²SCAN+U+rVV10 can choose the wrong magnetic order, or give one to a crystal that really has none."], "structure": {"cell": {"a": 7.294, "b": 7.296, "c": 7.446, "alpha": 118.71, "beta": 119.43, "gamma": 90.41}, "sites": [["Mg", "1a", 0, 0, 0], ["Mn", "1e", 0.5, 0.5, 0], ["In", "2i", 0.2373, 0.7645, 0.5017], ["Br", "2i", 0.2257, 0.2255, 0.4982], ["Br", "2i", 0.2113, 0.3226, 0.0354], ["Br", "2i", 0.3057, 0.8073, 1.0005]], "relaxed_in": "r²SCAN+U+rVV10 (U = 1.7 eV on Mn)", "starting_structure": "a calculated one from the Alexandria database"}, "values": {"sites": {"Mg": {"Vzz_1e21_V_per_m2": 0.4, "asymmetry": 0.28, "isotope": "25Mg", "quadrupole_coupling_size_MHz": 1.93, "highest_NQR_line_MHz": 0.57}, "Mn": {"Vzz_1e21_V_per_m2": 1.33, "asymmetry": 0.29, "isotope": "55Mn", "quadrupole_coupling_size_MHz": 10.6, "highest_NQR_line_MHz": 3.13}, "In": {"Vzz_1e21_V_per_m2": -1.78, "asymmetry": 0.25, "isotope": "115In", "quadrupole_coupling_size_MHz": 33.2, "highest_NQR_line_MHz": 5.5}, "Br1": {"Vzz_1e21_V_per_m2": 15.4, "asymmetry": 0.02, "Vzz_axis": "along its bonds to Mg and Mn", "isotope": "79Br", "quadrupole_coupling_size_MHz": 115, "highest_NQR_line_MHz": 57.3}, "Br2": {"Vzz_1e21_V_per_m2": 17.0, "asymmetry": 0.14, "Vzz_axis": "towards a neighbouring Mn", "isotope": "79Br", "quadrupole_coupling_size_MHz": 127, "highest_NQR_line_MHz": 63.6}, "Br3": {"Vzz_1e21_V_per_m2": 16.6, "asymmetry": 0.15, "Vzz_axis": "towards a neighbouring Mn", "isotope": "79Br", "quadrupole_coupling_size_MHz": 124, "highest_NQR_line_MHz": 62.0}}}, "ground_state": {"method": "r²SCAN+U+rVV10", "program": "dft", "energy_above_hull_meV_per_atom": 49, "magnetic_order": "antiferromagnetic"}, "notes_on_the_results": {"notes": ["By Löwdin's projections, Br1's p orbital along the axis of Vzz holds 1.83 electrons, and the two across it 1.87 each on average; Br2's p orbital along the axis of Vzz holds 1.82 electrons, and the two across it 1.88 each on average; Br3's p orbital along the axis of Vzz holds 1.82 electrons, and the two across it 1.88 each on average. These counts move charge from anions to cations, so they compare only between sites with like neighbours, and to about 0.03 electron. In our tests an imbalance of under 0.2 electron followed the gradient poorly."]}, "run_times": {"this_property": ["r²SCAN+U+rVV10 single point with electric field gradients (20 atoms, 90 k-points, spin-polarised): 1.9 min on 16 vCPUs (Intel Xeon).", "r²SCAN+U+rVV10 single point (20 atoms, 90 k-points, spin-polarised): 1.8 min on 16 vCPUs (Intel Xeon).", "Together these used 58 vCPU-minutes."]}}